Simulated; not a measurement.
{"formula": "Ca2YSnO", "space_group": "P4/mmm", "property": "Bader charges", "method": {"name": "r²SCAN, with Bader's analysis of the density", "program": "our DFT code", "known_error": "In our tests on over 100 crystals, our DFT code's and VASP's mean charges of an element differed by 0.01 e in the median, and by about 0.3 e at most, in perchlorates, where our DFT code's match a calculation with all the electrons."}, "notes": ["A Bader charge is not an oxidation state: in a salt it's usually smaller, and in an alloy it also counts how the atoms share the space.", "Our own script averages the atoms' charges, and gives any maximum of the density on a bond between two like atoms of a non-metal or metalloid to those atoms.", "Electrons between the atoms, as in an electride, count as an atom's unless the density has a maximum there.", "The values leave out spin–orbit coupling."], "structure": {"cell": {"a": 4.782, "c": 4.783}, "sites": [["Ca", "2e", 0, 0.5, 0.5], ["Y", "1a", 0, 0, 0], ["Sn", "1c", 0.5, 0.5, 0], ["O", "1b", 0, 0, 0.5]], "relaxed_in": "r²SCAN", "starting_structure": "a calculated one from the Alexandria database"}, "values": {"mean_charges_e": {"Ca": 1.29, "Y": 1.47, "Sn": -2.48, "O": -1.57}, "mean_basin_volumes_Å3": {"Ca": 14.1, "Y": 18.4, "Sn": 48.0, "O": 14.8}}, "ground_state": {"method": "r²SCAN", "program": "our DFT code", "energy_above_hull_meV_per_atom": 114, "magnetic_order": "none"}, "run_times": {"this_property": ["Our DFT code, r²SCAN single point with Bader charges (5 atoms, 864 k-points): 15 s on 4 vCPUs (Intel Xeon)."]}}